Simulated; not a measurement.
{"formula": "GdIn3", "space_group": "Pm-3m", "property": "relaxed structure and ground state", "method": {"name": "PBE0", "program": "dft", "in_general": "The crystal is relaxed with density functional theory in a plane-wave PAW code, using PBE0, a hybrid functional with a quarter of exact exchange, with spin. DFT starts from a learned potential's guess (PET-MAD or PET-OMat) where that lies near the starting structure, and from the starting structure too where the guess goes far. A few collinear magnetic orders are tried wherever a moment survives, and the relaxation keeps the starting symmetry unless such an order lowers it. All this is at 0 K, for perfectly ordered crystals, without zero-point energy, spin–orbit coupling, a Hubbard U or long-range dispersion forces. Here r²SCAN relaxes each crystal first and searches its magnetic orders. PBE0 then relaxes it again on a coarser k-mesh, and its energy is corrected to the usual mesh by the change that r²SCAN shows between the two. In HSE06, where we tested it, that leaves an error of about 2 meV per atom in an insulator, and up to 20 in a metal. Where both functionals give a crystal no moments and a gap of over 0.15 eV, and r²SCAN shows that the coarser mesh displaces its structure, that is corrected in the same way."}, "notes": ["PBE0 began from r²SCAN's result, and ran on a coarser k-mesh. Its energy is corrected to the usual mesh by the change that r²SCAN shows between the two, which in a metal leaves it uncertain by 5 to 20 meV per atom."], "values": {"volume_Å3_per_atom": 24.98, "density_g_per_cm3": 8.34, "formation_energy_eV_per_atom": -0.512, "band_gap_eV": 0.0, "magnetic_order": "antiferromagnetic", "net_spin_moment_μB_per_formula_unit": 0.0, "largest_atomic_spin_moment_μB": 7.19}, "structure": {"cell": {"a": 4.641}, "sites": [["Gd", "1a", 0, 0, 0], ["In", "3c", 0, 0.5, 0.5]], "relaxed_in": "PBE0", "starting_structure": "a calculated one from the Materials Project", "before_relaxation": {"space_group": "Pm-3m", "cell": {"a": 4.639}, "sites": [["Gd", "1a", 0, 0, 0], ["In", "3c", 0, 0.5, 0.5]]}}, "notes_on_the_results": {"notes": ["Relaxed GdIn₃: space group Pm-3m, 4 atoms in the primitive cell, 24.98 Å³ per atom, 8.34 g/cm³", "Neighbours: Gd has 12 In at 3.28 Å [cuboctahedron]. In has 4 Gd at 3.28 Å and 8 In at 3.28 Å [cuboctahedron].", "Formation energy: −0.512 eV per atom, from ferromagnetic hcp Gd (space group P6_3/mmc) and tetragonal In (space group I4/mmm).", "Magnetism: undecided, since PBE0 can't rank its best parallel and opposed orders. The results here are for the one that is antiferromagnetic, with no net moment. Spins are opposed in 2/3 of the Gd–Gd pairs at 4.64 Å and in 2/3 at 6.56 Å. The spins form alternating (110) layers, 3.3 Å apart. The moments within atomic spheres, whose radii are about 0.4 of each atom's shortest bond and so grow with it, are Gd ±7.19 μB. r²SCAN searched the magnetic orders from four collinear starts, and its best with opposed spins was then relaxed in PBE0, as were parallel spins. In PBE0 it lies 37 meV per Gd below them, give or take 80 on these k-meshes, which is too little to rank them. The order that can't be ranked against this one has a net moment. In r²SCAN itself, the best order with opposed spins lies 41 meV per Gd below parallel spins.", "r²SCAN had relaxed the crystal to 24.84 Å³ per atom.", "Band gap (PBE0): none, so it is a metal."]}, "run_times": {"this_calculation": ["r²SCAN single point, 11 runs (spin-polarised): from 4 s (4 atoms, 256 k-points) to 21 s (8 atoms, 432 k-points) on 4 vCPUs (AMD EPYC), summing to 1.8 min.", "r²SCAN relaxation (4 atoms, 500 k-points, spin-polarised, 4 steps): 10 s on 4 vCPUs (AMD EPYC).", "r²SCAN relaxation (4 atoms, 2,000 k-points, spin-polarised, 4 steps): 7 s on 16 vCPUs (AMD EPYC).", "PBE0 single point, 4 runs (spin-polarised): from 54 s (4 atoms, 256 k-points) to 4.5 min (8 atoms, 128 k-points) on 16 vCPUs (Intel Xeon), summing to 11 min.", "PBEsol+U single point, 4 runs (spin-polarised): from 3 s (4 atoms, 32 k-points) to 4 s (8 atoms, 16 k-points) on 4 vCPUs (AMD EPYC), summing to 14 s.", "PBEsol+U search for the lowest filling of the orbitals, 2 runs (spin-polarised, light settings): 2 s (4 atoms, 32 k-points) and 4 s (8 atoms, 16 k-points) on 4 vCPUs (AMD EPYC).", "PBE0 relaxation, 2 runs (spin-polarised, 4 steps): 4.3 min (4 atoms, 256 k-points) and 7.4 min (8 atoms, 128 k-points) on 16 vCPUs (Intel Xeon).", "Together these used 6.2 vCPU-hours."]}}